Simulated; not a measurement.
{"formula": "MgSe", "space_group": "I4/m", "property": "relaxed structure and formation energy", "method": {"name": "r²SCAN+rVV10", "program": "dft"}, "notes": ["A learned potential took the relaxation's first steps, and DFT finished it. No distortion of lower symmetry was looked for, except any that an order of spins or orbitals brings, so the crystal may be unstable against one.", "The hull is built from a list of measured and predicted phases of these elements, in the same method. Most of those were relaxed by a learned potential and then loosely by DFT, which in a few left the potential's cell as it was.", "The formation energy is relative to hcp Mg and trigonal Se.", "The gap in r²SCAN+rVV10 is typically 20 to 30% too narrow, by our tests."], "caution": "Some of these results are doubtful; see the notes after them.", "structure": {"cell": {"a": 10.734, "c": 4.245}, "sites": [["Mg", "8h", 0.1311, 0.2955, 0], ["Se", "8h", 0.1036, 0.7209, 0]], "relaxed_in": "r²SCAN+rVV10", "before_relaxation": {"source": "a calculated one from the Alexandria database", "space_group": "I4/m", "cell": {"a": 10.875, "c": 4.289}, "sites": [["Mg", "8h", 0.13, 0.2952, 0], ["Se", "8h", 0.1048, 0.7204, 0]]}}, "values": {"formation_energy_eV_per_atom": -1.344, "energy_above_hull_meV_per_atom": 129, "cohesive_energy_eV_per_atom": 3.6, "band_gap_eV": 3.33, "gap_is_direct": true, "least_direct_gap_eV": 3.33, "density_g_per_cm3": 2.81, "volume_Å3_per_atom": 30.57, "magnetic_order": "none", "dimensions_of_bonding": 3, "is_polar": false, "nearest_neighbours_Å": {"Mg–Se": 2.53}, "neighbours": {"Mg": "4 Se (1 at 2.53, 2 at 2.57 and 1 at 2.60 Å) [MgSe₄ tetrahedron, angles 96 to 124°]", "Se": "4 Mg (1 at 2.53, 2 at 2.57 and 1 at 2.60 Å)"}, "shortest_distances_of_other_pairs_Å": {"Mg–Mg": 3.46}, "lowest_mixture_of_other_formulas": [{"formula": "MgSe2", "space_group": "Pa-3", "share_of_atoms": 0.75, "formation_energy_eV_per_atom": -1.004, "structure_is_from": "the Materials Project"}, {"formula": "Mg", "share_of_atoms": 0.25}], "energy_above_that_mixture_meV_per_atom": -591}, "measured": ["Measured on MgSe (zinc blende, F-43m): band gap 4.05 eV (300 K).", "Measured on MgSe (zincblende, F-43m): band gap 4.0 eV.", "Measured on MgSe (phase not stated): cohesive energy 662 kJ/mol (heats of formation).", "Measured on MgSe (phase not stated): cohesive energy 3.43 eV per atom (heats of formation).", "Measured on MgSe (phase not stated): density 4.21 g/cm³.", "Measured on MgSe (rock salt, Fm-3m): density 4.2 g/cm³.", "Measured on MgSe (phase not stated): formation enthalpy -65.2 kcal/mol (298 K).", "Measured on MgSe (phase not stated): formation enthalpy -272.9 kJ/mol, or -1.414 eV/atom."], "notes_on_the_results": {"notes": ["In a separate calculation of its elastic constants at 0 K, a strain lowered the structure's energy, so it came out mechanically unstable. These values are for it undistorted.", "Through its 4 Se, Mg shares edges with 2 Mg, and corners with 8 Mg (Mg–Se–Mg 111 to 146°).", "The crystal lies 129 meV per atom above another structure of this formula, a measured one (COD 9008673) in space group Fm-3m. That structure has a formation energy of −1.473 eV per atom and 20.2 Å³ per atom, and is listed with 2 atoms in its primitive cell. On its own mesh of k-points, that structure's gap is 2.5 eV in r²SCAN+rVV10.", "No moments survive from a start with parallel spins.", "The band gap is direct, at Γ."], "on_the_method": {"known_error": "On compounds with a large volume per atom in our tests, it missed measured formation enthalpies by 0.06 eV per atom and volumes by 1.7% on average. Its competing phases and elements may have used any of our builds. Put on one zero, their energies agreed within 0.13 meV per atom in nine of ten, but about one magnetic run in fifty ended in another state."}}, "run_times": {"relaxation_and_ground_state": ["The learned potential PET-MAD, first guess at the structure, which DFT may not use (8 atoms): 15 s on 4 vCPUs (AMD EPYC).", "r²SCAN+rVV10 single point, 2 runs (8 atoms): 9 s (48 k-points, spin-polarised) and 12 s (160 k-points) on 4 vCPUs (AMD EPYC).", "r²SCAN+rVV10 relaxation (8 atoms, 48 k-points, 4 steps): 8 s on 4 vCPUs (AMD EPYC).", "r²SCAN+rVV10 single point with band energies, 2 runs (8 atoms, 48 k-points): 8 s (bands at 3 k-points) and 11 s (bands at 61 k-points) on 4 vCPUs (AMD EPYC).", "Together these used 4.2 vCPU-minutes."]}}